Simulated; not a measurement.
{"formula": "Ba3(AsO4)2", "space_group": "R-3m", "property": "thermal expansion", "method": {"name": "the quasi-harmonic approximation to first order (Grüneisen's relation), by finite displacements in r²SCAN", "program": "The DFT code for the forces and stresses, with our own scripts for the phonons and their sums", "known_error": "In our test of r²SCAN on 31 insulators without moments, mostly simple and all bonded in three dimensions, the mean coefficient near 300 K was typically 9% from the measured one, and nine in ten were within 20%, while the seven whose axes were compared, all uniaxial, were typically 1 × 10⁻⁶/K off along an axis and 4 at worst, which a crystal that expands more may exceed."}, "notes": ["The phonons are frozen waves at 2 special wavevectors, in supercells of up to 52 atoms, with the crystal pulled and pushed by up to 0.8%.", "The modes and the stiffness are kept as at 0 K, so above 300 K a real crystal's coefficient usually rises further than these do.", "The full quasi-harmonic approximation, which lets the crystal soften as it swells, tends to overshoot in insulators. Here the full approximation takes each frequency as a straight line in the strain. In our test on seven cubic crystals, a fifth to a third of its rise over the first-order value came from that simplification.", "The listed modes are at the volume of 0 K, and their Grüneisen parameters are for pressure from all sides. A single mode's is less sure than a group's, above all at a low frequency.", "Left out are defects, melting and other changes of phase, and any anharmonicity beyond the modes' shift with strain.", "A mean coefficient is over the directions, and at one temperature unless a range is named. The bulk moduli are Reuss's bound. Those at 0 and 300 K are the static lattice's at those temperatures' volumes, so they have only the softening that comes from swelling. The modes are grouped by frequency, and their Grüneisen parameters are weighted by heat capacity. Those, the thermal pressures and any compliances are at the volume of 0 K with zero-point motion, and the mean coefficient is the thermal pressure over three times the modulus there.", "Wavevectors q are in the reciprocal axes of the conventional cell.", "The remaining notes are on the crystal's structure and ground state.", "The gap in r²SCAN is typically 20 to 30% too narrow, by our tests."], "caution": "Some of these results are doubtful; see the notes after them.", "values": {"mean_linear_expansion_at_300_K_1e-6_per_K": 15.2, "expansion_by_axis_at_300_K_1e-6_per_K": {"a": 19.1, "b": 19.1, "c": 7.3}, "thermal_pressure_by_axis_at_300_K_MPa_per_K": {"a": 3.5, "b": 3.5, "c": 3.0}, "compliances_at_0_K_per_TPa": {"S11 + S12": 7.5, "S13": -2.43, "S33": 8.09}, "mean_linear_expansion_by_temperature_1e-6_per_K": {"100 K": 11.4, "200 K": 14.2, "300 K": 15.2, "400 K": 15.7, "500 K": 16.0, "700 K": 16.3, "1000 K": null, "1300 K": null}, "mean_linear_expansion_from_300_to_1000_K_1e-6_per_K": null, "fully_quasi_harmonic_expansion_at_300_K_1e-6_per_K": 16.9, "mean_gruneisen_parameter_at_300_K": 1.66, "mean_frequency_by_third_of_the_modes_cm-1": {"lowest": 92, "middle": 236, "highest": 652}, "gruneisen_parameter_by_third_of_the_modes": {"lowest": 2.5, "middle": 1.4, "highest": 0.4}, "part_of_mean_expansion_by_third_of_the_modes_1e-6_per_K": {"lowest": 9.7, "middle": 4.7, "highest": 0.8}, "thermal_pressure_at_300_K_MPa_per_K": 3.4, "zero_point_swelling_percent_of_volume": 0.65, "volume_at_300_K_Å3_per_atom": 16.08, "density_at_300_K_g_per_cm3": 5.48, "static_bulk_modulus_GPa": 77, "bulk_modulus_at_0_K_GPa": 75, "bulk_modulus_at_300_K_GPa": 71, "heat_capacity_at_constant_pressure_at_300_K_J_per_K_mol_atoms": 20.0, "specific_heat_at_300_K_J_per_g_K": 0.378, "calculated_wavevectors": [{"at": "q = (1/4, 0, 1/4)", "percent_of_zone": 50.0, "modes_as_cm-1_and_gruneisen_parameter": [[37, 3.4], [45, 1.8], [53, 2.7], [66, 2.6], [67, 3.3], [84, 3.1], [93, 2.1], [101, 1.5], [112, 3.1], [115, 2.9], [120, 1.8], [131, 3.1], [136, 2.0], [141, 2.1], [153, 1.6], [154, 2.4], [163, 2.2], [172, 1.49], [180, 1.6], [187, 1.59], [200, 1.29], [313, 0.57], [314, 0.6], [340, 0.55], [358, 0.58], [370, 0.26], [377, 0.28], [390, 0.22], [395, 0.32], [418, 0.42], [453, 0.44], [777, 0.58], [781, 0.57], [784, 0.58], [800, 0.59], [804, 0.58], [820, 0.4], [827, 0.42], [851, 0.48]]}, {"at": "q = (1/4, 1/4, 3/4)", "percent_of_zone": 50.0, "modes_as_cm-1_and_gruneisen_parameter": [[49, 3.9], [58, 3.2], [68, 3.4], [69, 3.0], [77, 2.9], [93, 1.5], [95, 1.7], [103, 2.5], [110, 2.3], [114, 1.8], [126, 2.0], [129, 2.3], [137, 2.4], [144, 2.1], [152, 2.5], [160, 1.8], [169, 2.1], [182, 1.93], [185, 1.55], [191, 1.5], [197, 1.49], [310, 0.56], [324, 0.55], [342, 0.56], [356, 0.53], [370, 0.27], [381, 0.31], [396, 0.31], [403, 0.36], [416, 0.38], [440, 0.39], [778, 0.58], [780, 0.57], [792, 0.57], [798, 0.57], [811, 0.56], [818, 0.47], [828, 0.4], [846, 0.46]]}]}, "measured": ["Measured: density 5.612 g/cm³ (trigonal).", "Measured: density 5.6 g/cm³ (trigonal).", "Measured: heat capacity 257.21 J/(mol K) (298.15 K).", "Measured: heat capacity 257.21 J/(mol K), or 19.785 J/(K·mol of atoms) (298.15 K).", "Measured: volume 15.63 Å³/atom (diffraction)."], "structure": {"cell": {"a": 5.783, "c": 21.291}, "sites": [["Ba", "3a", 0, 0, 0], ["Ba", "6c", 0, 0, 0.2061], ["As", "6c", 0, 0, 0.4071], ["O", "6c", 0, 0, 0.3279], ["O", "18h", 0.1595, 0.8405, 0.5659]], "relaxed_in": "r²SCAN", "starting_structure": "a measured one from the Crystallography Open Database"}, "ground_state": {"method": "r²SCAN", "program": "dft", "energy_above_hull_meV_per_atom": 0, "magnetic_order": "none"}, "notes_on_the_results": {"notes": ["As a check, a set that samples the zone more coarsely (one special wavevector, in a supercell of 26 atoms) gives a mean coefficient of 15.8 × 10⁻⁶/K and a mean Grüneisen parameter of 1.74, both at 300 K. Along an axis the two sets' coefficients differ by up to 1.9 × 10⁻⁶/K. Both sets were chosen by the learned potentials PET-OMAD and PET-MAD, which give 15.3 and 14.3 × 10⁻⁶/K for the mean coefficient at 300 K, on structures that the potentials relaxed and DFT didn't.", "By 1000 K its length along an axis has changed by over 1.7%, beyond which this first-order theory isn't trusted. At face value, and if the crystal stays solid, its mean coefficients in 10⁻⁶/K are 16.5 at 1000 K, 16.6 at 1300 K and an average of 16.1 from 300 to 1000 K, none of which is counted as a result.", "In the coarser set of wavevectors, the Grüneisen parameters of the groups of modes differ by up to 0.12, and their mean frequencies by up to 3%.", "No mode at these wavevectors has a negative Grüneisen parameter.", "In DFT the crystal has no imaginary mode at the wavevectors that were calculated for these numbers, near the volume that zero-point motion gives it. It is stable throughout the zone in the learned potentials PET-OMAD, PET-MAD and PET-OMat, on structures that the potentials relaxed and DFT didn't.", "A separate calculation of its harmonic spectrum, by frozen waves, found no imaginary mode at its own wavevectors."]}, "run_times": {"this_property": ["The learned potential PET-OMAD, relaxation, and quasi-harmonic phonons in supercells (13-atom unit cell): 2.2 min on 4 vCPUs (AMD EPYC).", "The learned potential PET-MAD, relaxation, and quasi-harmonic phonons in supercells (13-atom unit cell): 3.2 min on 4 vCPUs (AMD EPYC).", "The learned potential PET-OMat, relaxation, and quasi-harmonic phonons in supercells (13-atom unit cell): 2.2 min on 4 vCPUs (AMD EPYC).", "r²SCAN single point, 72 runs: from 8 s (13 atoms, 128 k-points) to 35 s (26 atoms, 24 k-points) on 4 vCPUs (AMD EPYC), summing to 27 min.", "r²SCAN single point, 128 runs (52 atoms, 12 k-points): 48 s to 6.1 min each on 4 vCPUs (Intel Xeon), summing to 4.0 h.", "Together these used 18 vCPU-hours."]}}